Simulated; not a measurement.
{"formula": "Mg4RhAu", "space_group": "C2/m", "property": "optical response and colour of a metal", "method": {"name": "r²SCAN", "program": "dft", "known_error": "In our tests on 21 metals, its reflectance near 633 nm missed the measured one by 4 percentage points in the median, but by 19 to 28 in copper, TiN and AuAl₂, and in an earlier test by 38 in VN."}, "notes": ["The spectrum is that of independent particles, without local fields or spin–orbit coupling. The free electrons' damping isn't calculated, but taken as 0.1 eV. The transitions between bands are smeared by 0.1 eV, and their lifetimes, which would smooth peaks and dips, are left out.", "A reflectance is a flat surface's at normal incidence, and the colour is that of its mirror reflection in daylight. They and ε are means over polarisations. The film is free-standing and has that mean ε, and the sunlight is AM1.5G. The sphere is far smaller than the wavelength, and a value for a range is a mean over photon energy. The dip is the lowest clear local minimum from 390 to 750 nm, and its place is only rough.", "The lowest plasmon is taken as the first energy at which ε₁ rises through zero with an ε₂ under 2, or under 5 if that zero is sharp. The strongest peak of energy loss can lie far higher. Over 8 eV ε₁ often grazes zero, so the plasmon can be many eV wide, and another zero could have counted. Its energy hasn't been tested against measurement."], "structure": {"cell": {"a": 10.507, "b": 3.265, "c": 6.556, "beta": 108.23}, "sites": [["Mg", "4i", 0.3524, 0, 0.6877], ["Mg", "4i", 0.3533, 0, 0.1653], ["Rh", "2a", 0, 0, 0], ["Au", "2c", 0, 0, 0.5]], "relaxed_in": "r²SCAN", "starting_structure": "a calculated one from the Alexandria database"}, "values": {"unscreened_plasma_energy_of_free_electrons_eV": 5.67, "least_unscreened_plasma_energy_over_polarisations_eV": 5.17, "polarisation_of_plasmon_and_onset": "in the direction in which the crystal conducts best", "lowest_plasmon_eV": 10.12, "interband_onset_eV": null, "reflectance_percent": {"450 nm": 58, "550 nm": 58, "633 nm": 57, "650 nm": 58}, "permittivity_at_633_nm": {"ε1": -4.3, "ε2": 15}, "dip_in_reflectance": {"wavelength_nm": 610, "reflectance_percent": 56}, "interband_ε2": {"0.5 eV": 57, "0.75 eV": 44, "1 eV": 35, "1.25 eV": 23, "1.5 eV": 15, "2 eV": 14, "3 eV": 12, "5 eV": 3.3}, "plasmonic_quality_−ε1/ε2_at_633_nm": 0.3, "colour_CIELAB": {"L*": 80, "a*": 0, "b*": -1, "C*": 1}, "sunlight_absorbed_by_an_opaque_piece_percent": 32, "daylight_through_a_10_nm_film_percent": 26, "width_of_hyperbolic_range_eV": 0.0, "absorption_of_a_small_sphere_in_water_um2_per_um3": {"400 to 700 nm": 18, "700 to 1350 nm": 5.0}, "mean_interband_ε2_from_800_to_2500_nm": 33}, "ground_state": {"method": "r²SCAN", "program": "dft", "energy_above_hull_meV_per_atom": 37, "magnetic_order": "none"}, "notes_on_the_results": {"notes": ["The free electrons' plasma energy is 5.67 eV (6.4 nearly perpendicular to the ab plane, 5.4 at 8° from a and 5.2 along b). The plasmon is given for light polarised in the direction in which the crystal conducts best. With the transitions between bands, the lowest plasmon lies at 10.12 eV, where that polarisation's ε₁ rises through zero and ε₂, with the free electrons' part, is 1.4.", "For light polarised in the direction in which the crystal conducts best, the ε₂ of the transitions between bands is already over 1 at 0.3 eV, the lowest energy that is looked at, so no onset is given. A clear window, in which it stays under 1 just above the plasmon, is looked for only where the plasmon lies under 5 eV.", "At 633 nm, by axis, ε is −7.5 + 13i at 34° from c, −7.2 + 14i at 52° from a and 1.7 + 16i along b. Depending on the polarisation, the reflectance runs from 49 to 62%, a contrast of 13 points.", "The absorption of a small sphere of it in water has no strong, clear peak between 0.5 and 5 eV, but rises to 156 μm² per μm³ by 5 eV. The sphere's plasmon needs ε₁ near −3.5 and a small ε₂.", "From 1.83 eV to 2.24 eV, ε₁ is negative for one polarisation and positive for another. But to count as hyperbolic it has to be larger in size than ε₂ in both, and no such range is 0.05 eV wide. Within that stretch it comes nearest at 2.04 eV, where ε is −6.7 + 12i at 16° from c and 2.1 + 18i along b."]}, "run_times": {"this_property": ["r²SCAN single point with independent-particle optics (6 atoms, 540 k-points, 270-point k-mesh for the optics, 76 bands, k·p interpolation between the k-points): 67 s on 4 vCPUs (AMD EPYC)."]}}